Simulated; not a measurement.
{"formula": "K4ZnPu3O12", "space_group": "Im-3m", "property": "magnetic ground state among collinear orders", "method": {"name": "r²SCAN", "program": "dft", "known_error": "On compounds of Ce, Yb and the actinides in our tests, it told rightly whether a magnet has a net moment or is an antiferromagnet in 29 of 41, and gave moments to 30 of 43 that have no magnetic order."}, "notes": ["The moments are spins alone, and a site's is that within a sphere whose radius is about 0.4 of its atom's shortest bond.", "A label such as O1 counts that element's sites, in the structure's order.", "The values with spin–orbit coupling rest on a further run, with no atom moved and the spins started along c. All the others leave it out. A small change in an actinide's spin doesn't show that the coupling matters little.", "A partly filled 5f shell has several states in r²SCAN, and a calculation can end in one that is up to 0.1 eV per atom above the lowest, with another gap and another ranking of the magnetic orders.", "The moments on plutonium are the spins alone, without the orbital moment, which opposes the spin and is usually as large or larger. The real moments on plutonium, and their order, may be quite different, or they may vanish.", "r²SCAN puts the filled 5f levels of plutonium too high and the empty ones too low, so the real gap may be much wider than r²SCAN's, as it was by 1.5 to 2 eV in our tests of three dioxides.", "The ground state's two gaps alone don't show whether spin–orbit coupling has inverted the bands.", "With spin–orbit coupling a gap in r²SCAN is usually too narrow, unless the bands are inverted, so it needn't be nearer the real one than the gap without."], "caution": "Some of these results are doubtful; see the notes after them.", "structure": {"cell": {"a": 8.36}, "sites": [["K", "8c", 0.25, 0.25, 0.25], ["Zn", "2a", 0, 0, 0], ["Pu", "6b", 0, 0.5, 0.5], ["O", "12d", 0.25, 0, 0.5], ["O", "12e", 0.2659, 0, 0]], "relaxed_in": "r²SCAN", "starting_structure": "a calculated one from the Alexandria database"}, "values": {"magnetic_order": "ferromagnetic", "kind_of_order_is_decided_in_this_method": true, "net_moment_μB_per_formula_unit": 6.0, "magnetisation_T": 0.24, "site_moments_μB": {"Pu": 2.01, "O1": -0.1, "O2": -0.14}, "with_spin_orbit": {"sizes_of_spin_moments_μB": {"Pu": 1.84}, "net_spin_moment_μB_per_formula_unit": 5.65}, "without_it_on_the_same_k_points": {"sizes_of_spin_moments_μB": {"Pu": 2.01}, "net_spin_moment_μB_per_formula_unit": 6.0}, "list_of_orders": [{"order": "parallel spins", "energy_meV_per_magnetic_atom": 0}, {"order": "spins opposed in 1/6 of the Pu–Pu pairs at 4.18 Å and 1/3 at 5.91 Å", "energy_meV_per_magnetic_atom": 5.1}, {"order": "spins opposed in 1/3 of the Pu–Pu pairs at 4.18 Å and 2/3 at 5.91 Å", "energy_meV_per_magnetic_atom": 10.4}, {"order": "spins opposed in 1/3 of the Pu–Pu pairs at 4.18 Å and half at 5.91 Å", "energy_meV_per_magnetic_atom": 11.5}, {"order": "spins opposed in all of the Pu–Pu pairs at 4.18 Å and none at 5.91 Å", "energy_meV_per_magnetic_atom": 47}]}, "ground_state": {"method": "r²SCAN", "program": "dft", "energy_above_hull_meV_per_atom": 59}, "notes_on_the_results": {"notes": ["By their coarse meshes of k-points, the list's energies can be several meV off.", "The pairs that O bridges at over 140° are Pu–O–Pu at 4.18 Å (180°).", "This is the lowest state found from seven collinear starts. The list's distances and energies, per Pu, are from rougher runs with fewer k-points, on the structure relaxed from parallel spins. With the two compared states relaxed and with the full k-points, the best other state of short period (spins opposed in 1/3 of the pairs at 4.18 Å and 2/3 at 5.91 Å) lies 10.2 meV per Pu higher. An order that turns over less often, as with two layers up and two down, or unevenly, as with one spin in four, lies closer to parallel spins, at +4.9 meV per Pu with the full k-points, but isn't counted as the best other state. The list leaves out further states, from +27 up."]}}